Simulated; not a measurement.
{"material": "amorphous Be₀.₈Ca₀.₂O₁ on 4H-SiC", "family": "amorphous insulators on GaN and silicon carbide", "design": {"channel": "4H-SiC", "host": "Be", "guest": "Ca", "share": 0.2, "nitrogen": 0}, "what": "one periodic stack of amorphous Be₀.₈Ca₀.₂O₁ and 4H-SiC(0001), with two interfaces", "formula": "Be52Ca13C120H24O77Si120", "method": "Quenched from the melt with the learned potential PET-MAD, and partly relaxed in r²SCAN with the channel's inner planes held. The barriers use this stack's line-up, HSE06 edges for the channel, and dielectric-dependent PBE0 edges for the vibrating glass. The channel is two mirrored halves, whose backs are capped with hydrogen and face each other across a gap.", "check_against_measurements": {"summary": "Barriers for holes were compared with 18 photoemission values from three groups, mostly of simple oxides on GaN. A change of insulator within one group's values was 0.63 eV off, against 1.03 eV for predicting no change, but among the metal oxides alone it was hardly better than predicting no change. Barriers for electrons failed the same check (1.6 eV off, no better than no change), and oxynitrides, the interface's own dipole and the other properties are unchecked.", "properties": {"barrier for holes": {"bar": "missed, with an error in a change of 0.63 eV, where 0.5 was allowed and predicting no change gives 1.03", "least_change_taken_as_resolved": "0.65 eV"}}, "failed": {"barrier for electrons": "an error in a change of 1.63 eV, against a bar of 0.50 and 1.60 for predicting no change"}}, "known_limit": "Against 12 measured cases on GaN and SiC, ten of this method's conduction edges were within about 0.8 eV, as often high as low. MgO's was about 3 eV too low, and that of an oxide of Al and Ti 1.5 eV too high. So a change in the barrier for electrons between insulators was no better than predicting none.", "caveats": ["By our own rule, a cell is partly crystallised if its cations' strongest Bragg peak is over half a perfect crystal's. Glassy ones have 0.15 to 0.4 of it, and some lie between.", "The hybrid's gaps of these glasses can miss those of real films by about 2 eV either way. Silica's is 9.9 eV against a measured 8.9 (Afanas'ev and Stesmans, 2000), and MgO's barriers on GaN are 2.3 eV for holes and 0.1 for electrons, against a measured 1.2 and 2.8 (Supardan and colleagues, 2019)."], "quench_ps": 13.8, "partly_crystallised": false, "strongest_bragg_peak_of_the_cations": 0.165, "barriers_ev": {"electrons": 1.247, "holes": 2.745}, "r2scan_gap_at_one_k_point_ev": 2.853, "largest_force_left_ev_angstrom": 0.108, "structure_from_learned_potential": {"lattice_angstrom": [[9.228, 5.328, 0.0], [-9.228, 5.328, 0.0], [0.0, 0.0, 45.544]], "sites_fractional": [["Si", 0.9972, 0.4986, 0.5998], ["Si", 0.1591, 0.8289, 0.6017], ["Si", 0.9969, 0.0003, 0.6006], ["Si", 0.164, 0.3377, 0.6031], ["Si", 0.3359, 0.6737, 0.6036], ["Si", 0.3275, 0.157, 0.6034], ["Si", 0.4982, 0.4977, 0.6034], ["Si", 0.6665, 0.8361, 0.6004], ["Si", 0.5002, 0.0011, 0.6015], ["Si", 0.6642, 0.3341, 0.6012], ["Si", 0.8321, 0.6643, 0.6019], ["Si", 0.8369, 0.1723, 0.6024], ["C", 0.1667, 0.6669, 0.5885], ["C", 0.3302, 0.9953, 0.5882], ["C", 0.1671, 0.1693, 0.5893], ["C", 0.334, 0.5037, 0.5899], ["C", 0.4996, 0.8354, 0.5873], ["C", 0.4937, 0.3287, 0.5888], ["C", 0.6654, 0.6654, 0.5888], ["C", 0.833, 0.0034, 0.5877], ["C", 0.6669, 0.1678, 0.5884], ["C", 0.831, 0.4997, 0.5869], ["C", 0.9962, 0.8321, 0.5872], ["C", 0.0004, 0.3347, 0.5868], ["Si", 0.1673, 0.6671, 0.5467], ["Si", 0.3326, 0.9991, 0.5466], ["Si", 0.1674, 0.1677, 0.5471], ["Si", 0.3335, 0.5008, 0.5474], ["Si", 0.4994, 0.8335, 0.5463], ["Si", 0.4981, 0.3321, 0.547], ["Si", 0.6664, 0.6661, 0.5468], ["Si", 0.8334, 0.001, 0.5464], ["Si", 0.6669, 0.1668, 0.5467], ["Si", 0.8328, 0.5, 0.546], ["Si", 0.9992, 0.8327, 0.5462], ["Si", 0.0001, 0.3333, 0.5461], ["C", 0.1667, 0.5, 0.5327], ["C", 0.3333, 0.8333, 0.5327], ["C", 0.1667, 1.0, 0.5327], ["C", 0.3333, 0.3333, 0.5327], ["C", 0.5, 0.6667, 0.5327], ["C", 0.5, 0.1667, 0.5327], ["C", 0.6667, 0.5, 0.5327], ["C", 0.8333, 0.8333, 0.5327], ["C", 0.6667, 1.0, 0.5327], ["C", 0.8333, 0.3333, 0.5327], ["C", 0.0, 0.6667, 0.5327], ["C", 0.0, 0.1667, 0.5327], ["Si", 0.1667, 0.5, 0.4911], ["Si", 0.3333, 0.8333, 0.4911], ["Si", 0.1667, 1.0, 0.4911], ["Si", 0.3333, 0.3333, 0.4911], ["Si", 0.5, 0.6667, 0.4911], ["Si", 0.5, 0.1667, 0.4911], ["Si", 0.6667, 0.5, 0.4911], ["Si", 0.8333, 0.8333, 0.4911], ["Si", 0.6667, 1.0, 0.4911], ["Si", 0.8333, 0.3333, 0.4911], ["Si", 0.0, 0.6667, 0.4911], ["Si", 0.0, 0.1667, 0.4911], ["C", 0.1667, 0.6667, 0.4773], ["C", 0.3333, 0.0, 0.4773], ["C", 0.1667, 0.1667, 0.4773], ["C", 0.3333, 0.5, 0.4773], ["C", 0.5, 0.8333, 0.4773], ["C", 0.5, 0.3333, 0.4773], ["C", 0.6667, 0.6667, 0.4773], ["C", 0.8333, 0.0, 0.4773], ["C", 0.6667, 0.1667, 0.4773], ["C", 0.8333, 0.5, 0.4773], ["C", 0.0, 0.8333, 0.4773], ["C", 0.0, 0.3333, 0.4773], ["Si", 0.1667, 0.6667, 0.4358], ["Si", 0.3333, 0.0, 0.4358], ["Si", 0.1667, 0.1667, 0.4358], ["Si", 0.3333, 0.5, 0.4358], ["Si", 0.5, 0.8333, 0.4358], ["Si", 0.5, 0.3333, 0.4358], ["Si", 0.6667, 0.6667, 0.4358], ["Si", 0.8333, 0.0, 0.4358], ["Si", 0.6667, 0.1667, 0.4358], ["Si", 0.8333, 0.5, 0.4358], ["Si", 0.0, 0.8333, 0.4358], ["Si", 0.0, 0.3333, 0.4358], ["C", 1.0, 0.5, 0.4222], ["C", 0.1667, 0.8333, 0.4222], ["C", 0.0, 0.0, 0.4222], ["C", 0.1667, 0.3333, 0.4222], ["C", 0.3333, 0.6667, 0.4222], ["C", 0.3333, 0.1667, 0.4222], ["C", 0.5, 0.5, 0.4222], ["C", 0.6667, 0.8333, 0.4222], ["C", 0.5, 1.0, 0.4222], ["C", 0.6667, 0.3333, 0.4222], ["C", 0.8333, 0.6667, 0.4222], ["C", 0.8333, 0.1667, 0.4222], ["Si", 1.0, 0.5, 0.3806], ["Si", 0.1667, 0.8333, 0.3806], ["Si", 0.0, 0.0, 0.3806], ["Si", 0.1667, 0.3333, 0.3806], ["Si", 0.3333, 0.6667, 0.3806], ["Si", 0.3333, 0.1667, 0.3806], ["Si", 0.5, 0.5, 0.3806], ["Si", 0.6667, 0.8333, 0.3806], ["Si", 0.5, 1.0, 0.3806], ["Si", 0.6667, 0.3333, 0.3806], ["Si", 0.8333, 0.6667, 0.3806], ["Si", 0.8333, 0.1667, 0.3806], ["C", 0.1667, 0.6667, 0.3667], ["C", 0.3333, 0.0, 0.3667], ["C", 0.1667, 0.1667, 0.3667], ["C", 0.3333, 0.5, 0.3667], ["C", 0.5, 0.8333, 0.3667], ["C", 0.5, 0.3333, 0.3667], ["C", 0.6667, 0.6667, 0.3667], ["C", 0.8333, 0.0, 0.3667], ["C", 0.6667, 0.1667, 0.3667], ["C", 0.8333, 0.5, 0.3667], ["C", 0.0, 0.8333, 0.3667], ["C", 0.0, 0.3333, 0.3667], ["H", 0.1667, 0.6667, 0.3432], ["H", 0.3333, 0.0, 0.3432], ["H", 0.1667, 0.1667, 0.3432], ["H", 0.3333, 0.5, 0.3432], ["H", 0.5, 0.8333, 0.3432], ["H", 0.5, 0.3333, 0.3432], ["H", 0.6667, 0.6667, 0.3432], ["H", 0.8333, 0.0, 0.3432], ["H", 0.6667, 0.1667, 0.3432], ["H", 0.8333, 0.5, 0.3432], ["H", 0.0, 0.8333, 0.3432], ["H", 0.0, 0.3333, 0.3432], ["Si", 0.006, 0.5093, 0.999], ["Si", 0.1648, 0.8387, 0.0011], ["Si", 0.0021, 0.0029, 0.9994], ["Si", 0.1659, 0.3368, 0.9996], ["Si", 0.3343, 0.6785, 0.0011], ["Si", 0.3394, 0.1733, 0.0001], ["Si", 0.5035, 0.5079, 0.9987], ["Si", 0.6616, 0.8353, 0.0004], ["Si", 0.5054, 0.0074, 0.0016], ["Si", 0.6705, 0.3379, 0.0011], ["Si", 0.8357, 0.6772, 0.0007], ["Si", 0.8384, 0.17, 0.9984], ["C", 0.1669, 0.6725, 0.0148], ["C", 0.3353, 0.0049, 0.0136], ["C", 0.1696, 0.171, 0.0131], ["C", 0.3343, 0.5061, 0.0121], ["C", 0.501, 0.8393, 0.0155], ["C", 0.5036, 0.3409, 0.0137], ["C", 0.6667, 0.6713, 0.0139], ["C", 0.8336, 0.0019, 0.0127], ["C", 0.6732, 0.1726, 0.014], ["C", 0.8371, 0.5071, 0.0127], ["C", 0.0013, 0.84, 0.0149], ["C", 0.0009, 0.3388, 0.013], ["Si", 0.1664, 0.6673, 0.0557], ["Si", 0.3334, 0.0007, 0.0553], ["Si", 0.1671, 0.1672, 0.055], ["Si", 0.3335, 0.5009, 0.0547], ["Si", 0.5002, 0.8342, 0.0561], ["Si", 0.5005, 0.3349, 0.0552], ["Si", 0.6665, 0.6673, 0.0553], ["Si", 0.8333, 0.0003, 0.0548], ["Si", 0.6684, 0.1676, 0.0554], ["Si", 0.8343, 0.5012, 0.0549], ["Si", 0.0001, 0.8347, 0.0558], ["Si", 0.9998, 0.3343, 0.0548], ["C", 0.1667, 0.5, 0.069], ["C", 0.3333, 0.8333, 0.069], ["C", 0.1667, 1.0, 0.069], ["C", 0.3333, 0.3333, 0.069], ["C", 0.5, 0.6667, 0.069], ["C", 0.5, 0.1667, 0.069], ["C", 0.6667, 0.5, 0.069], ["C", 0.8333, 0.8333, 0.069], ["C", 0.6667, 1.0, 0.069], ["C", 0.8333, 0.3333, 0.069], ["C", 0.0, 0.6667, 0.069], ["C", 0.0, 0.1667, 0.069], ["Si", 0.1667, 0.5, 0.1106], ["Si", 0.3333, 0.8333, 0.1106], ["Si", 0.1667, 1.0, 0.1106], ["Si", 0.3333, 0.3333, 0.1106], ["Si", 0.5, 0.6667, 0.1106], ["Si", 0.5, 0.1667, 0.1106], ["Si", 0.6667, 0.5, 0.1106], ["Si", 0.8333, 0.8333, 0.1106], ["Si", 0.6667, 1.0, 0.1106], ["Si", 0.8333, 0.3333, 0.1106], ["Si", 0.0, 0.6667, 0.1106], ["Si", 0.0, 0.1667, 0.1106], ["C", 0.1667, 0.6667, 0.1244], ["C", 0.3333, 0.0, 0.1244], ["C", 0.1667, 0.1667, 0.1244], ["C", 0.3333, 0.5, 0.1244], ["C", 0.5, 0.8333, 0.1244], ["C", 0.5, 0.3333, 0.1244], ["C", 0.6667, 0.6667, 0.1244], ["C", 0.8333, 0.0, 0.1244], ["C", 0.6667, 0.1667, 0.1244], ["C", 0.8333, 0.5, 0.1244], ["C", 0.0, 0.8333, 0.1244], ["C", 0.0, 0.3333, 0.1244], ["Si", 0.1667, 0.6667, 0.1659], ["Si", 0.3333, 0.0, 0.1659], ["Si", 0.1667, 0.1667, 0.1659], ["Si", 0.3333, 0.5, 0.1659], ["Si", 0.5, 0.8333, 0.1659], ["Si", 0.5, 0.3333, 0.1659], ["Si", 0.6667, 0.6667, 0.1659], ["Si", 0.8333, 0.0, 0.1659], ["Si", 0.6667, 0.1667, 0.1659], ["Si", 0.8333, 0.5, 0.1659], ["Si", 0.0, 0.8333, 0.1659], ["Si", 0.0, 0.3333, 0.1659], ["C", 1.0, 0.5, 0.1796], ["C", 0.1667, 0.8333, 0.1796], ["C", 0.0, 0.0, 0.1796], ["C", 0.1667, 0.3333, 0.1796], ["C", 0.3333, 0.6667, 0.1796], ["C", 0.3333, 0.1667, 0.1796], ["C", 0.5, 0.5, 0.1796], ["C", 0.6667, 0.8333, 0.1796], ["C", 0.5, 1.0, 0.1796], ["C", 0.6667, 0.3333, 0.1796], ["C", 0.8333, 0.6667, 0.1796], ["C", 0.8333, 0.1667, 0.1796], ["Si", 1.0, 0.5, 0.2211], ["Si", 0.1667, 0.8333, 0.2211], ["Si", 0.0, 0.0, 0.2211], ["Si", 0.1667, 0.3333, 0.2211], ["Si", 0.3333, 0.6667, 0.2211], ["Si", 0.3333, 0.1667, 0.2211], ["Si", 0.5, 0.5, 0.2211], ["Si", 0.6667, 0.8333, 0.2211], ["Si", 0.5, 1.0, 0.2211], ["Si", 0.6667, 0.3333, 0.2211], ["Si", 0.8333, 0.6667, 0.2211], ["Si", 0.8333, 0.1667, 0.2211], ["C", 0.1667, 0.6667, 0.235], ["C", 0.3333, 0.0, 0.235], ["C", 0.1667, 0.1667, 0.235], ["C", 0.3333, 0.5, 0.235], ["C", 0.5, 0.8333, 0.235], ["C", 0.5, 0.3333, 0.235], ["C", 0.6667, 0.6667, 0.235], ["C", 0.8333, 0.0, 0.235], ["C", 0.6667, 0.1667, 0.235], ["C", 0.8333, 0.5, 0.235], ["C", 0.0, 0.8333, 0.235], ["C", 0.0, 0.3333, 0.235], ["H", 0.1667, 0.6667, 0.2585], ["H", 0.3333, 0.0, 0.2585], ["H", 0.1667, 0.1667, 0.2585], ["H", 0.3333, 0.5, 0.2585], ["H", 0.5, 0.8333, 0.2585], ["H", 0.5, 0.3333, 0.2585], ["H", 0.6667, 0.6667, 0.2585], ["H", 0.8333, 0.0, 0.2585], ["H", 0.6667, 0.1667, 0.2585], ["H", 0.8333, 0.5, 0.2585], ["H", 0.0, 0.8333, 0.2585], ["H", 0.0, 0.3333, 0.2585], ["Be", 0.3656, 0.3706, 0.8702], ["Be", 0.5169, 0.7742, 0.9014], ["O", 0.179, 0.1803, 0.8217], ["O", 0.3668, 0.1869, 0.9641], ["Be", 0.5837, 0.5939, 0.8885], ["O", 0.844, 0.7007, 0.9651], ["Be", 0.1027, 0.7557, 0.9013], ["O", 0.2494, 0.2455, 0.7088], ["O", 0.8435, 0.4611, 0.8408], ["Be", 0.9581, 0.8521, 0.7243], ["O", 0.0288, 0.535, 0.9627], ["Be", 0.2128, 0.1367, 0.79], ["O", 0.7153, 0.8695, 0.7647], ["O", 0.3939, 0.7252, 0.8792], ["O", 0.4785, 0.9503, 0.7278], ["O", 0.6592, 0.344, 0.6367], ["Be", 0.6376, 0.2411, 0.7412], ["O", 0.3889, 0.1499, 0.807], ["O", 0.8861, 0.4654, 0.7886], ["Be", 0.7402, 0.8487, 0.7334], ["O", 0.0482, 0.6704, 0.87], ["Be", 0.1215, 0.3475, 0.8465], ["O", 0.8782, 0.0041, 0.8238], ["O", 0.506, 0.4892, 0.6395], ["Ca", 0.8167, 0.1083, 0.777], ["Be", 0.1669, 0.0684, 0.706], ["Be", 0.2925, 0.7659, 0.8029], ["Be", 0.1884, 0.5447, 0.8075], ["O", 0.0185, 0.0227, 0.7271], ["Be", 0.3437, 0.2362, 0.8263], ["O", 0.5193, 0.0095, 0.966], ["O", 0.9916, 0.4985, 0.6359], ["Be", 0.0025, 0.1529, 0.9499], ["Be", 0.3149, 0.9873, 0.8], ["O", 0.072, 0.4122, 0.8223], ["Be", 0.3881, 0.0087, 0.7078], ["O", 0.3034, 0.8827, 0.682], ["Be", 0.1336, 0.9903, 0.6491], ["O", 0.3119, 0.1982, 0.8857], ["Ca", 0.7414, 0.7703, 0.804], ["O", 0.2769, 0.0379, 0.7291], ["Be", 0.3465, 0.218, 0.7379], ["O", 0.3815, 0.9039, 0.7824], ["O", 0.8004, 0.2095, 0.8201], ["O", 0.5435, 0.2282, 0.9169], ["O", 0.4889, 0.4357, 0.8973], ["Ca", 0.3134, 0.446, 0.6756], ["Be", 0.4011, 0.0405, 0.6589], ["O", 0.6286, 0.4409, 0.6864], ["O", 0.8587, 0.1646, 0.9623], ["Be", 0.596, 0.5098, 0.8358], ["Be", 0.0801, 0.8352, 0.8067], ["Be", 0.1812, 0.8009, 0.8557], ["O", 0.797, 0.7592, 0.7166], ["Be", 0.5148, 0.2278, 0.9497], ["Be", 0.5856, 0.9264, 0.7081], ["O", 0.1485, 0.318, 0.9638], ["Ca", 0.7241, 0.2353, 0.6717], ["Be", 0.8661, 0.1336, 0.8363], ["Be", 0.139, 0.2217, 0.7367], ["O", 0.5147, 0.8275, 0.6825], ["Be", 0.533, 0.2968, 0.7012], ["O", 0.3611, 0.7062, 0.6394], ["Be", 0.9709, 0.6265, 0.6499], ["O", 0.6035, 0.7035, 0.9128], ["O", 0.3243, 0.6592, 0.8236], ["O", 0.5121, 0.5239, 0.9623], ["O", 0.6529, 0.639, 0.8581], ["Be", 0.3411, 0.8123, 0.9009], ["Ca", 0.0853, 0.4389, 0.9195], ["O", 0.3043, 0.1076, 0.6394], ["O", 0.6651, 0.3256, 0.965], ["Ca", 0.8177, 0.8352, 0.6676], ["O", 0.5, 0.8893, 0.9186], ["O", 0.8916, 0.4202, 0.8995], ["Be", 0.9936, 0.8274, 0.9489], ["O", 0.2168, 0.8454, 0.8234], ["O", 0.4819, 0.1441, 0.6863], ["O", 0.8588, 0.2013, 0.6378], ["O", 0.677, 0.5241, 0.8076], ["O", 0.4518, 0.3718, 0.8422], ["O", 0.5189, 0.2873, 0.7355], ["O", 0.3333, 0.7144, 0.9656], ["Be", 0.9241, 0.5037, 0.87], ["Ca", 0.6339, 0.2849, 0.8063], ["Be", 0.0761, 0.5391, 0.6948], ["O", 0.6613, 0.8468, 0.636], ["O", 0.1279, 0.8184, 0.6376], ["Be", 0.0331, 0.1329, 0.8861], ["O", 0.1488, 0.353, 0.6387], ["O", 0.621, 0.8155, 0.9646], ["O", 0.9949, 0.2032, 0.8599], ["O", 0.0417, 0.7886, 0.7396], ["O", 0.9311, 0.7392, 0.8172], ["O", 0.2479, 0.9081, 0.8828], ["O", 0.7661, 0.2992, 0.7206], ["Be", 0.0352, 0.0808, 0.8386], ["Be", 0.5002, 0.9977, 0.7606], ["Be", 0.3425, 0.7497, 0.6768], ["O", 0.2466, 0.6109, 0.6951], ["O", 0.2415, 0.2295, 0.7624], ["Be", 0.1517, 0.938, 0.751], ["O", 0.9872, 0.2324, 0.736], ["Ca", 0.6878, 0.1347, 0.9267], ["O", 0.8372, 0.6511, 0.6384], ["Ca", 0.894, 0.7721, 0.8676], ["Be", 0.0151, 0.5276, 0.7675], ["O", 0.9852, 0.3716, 0.6851], ["Ca", 0.8246, 0.5524, 0.7193], ["Be", 0.5935, 0.6766, 0.9467], ["O", 0.7533, 0.9819, 0.7122], ["O", 0.0186, 0.6508, 0.6829], ["O", 0.0064, 0.0026, 0.9629], ["Ca", 0.821, 0.5196, 0.9345], ["Be", 0.6191, 0.4487, 0.6533], ["Ca", 0.3044, 0.3079, 0.9329], ["O", 0.1975, 0.7036, 0.9187], ["Be", 0.5256, 0.8481, 0.6488], ["Be", 0.4741, 0.2807, 0.8956], ["Be", 0.3326, 0.6108, 0.8551], ["Be", 0.9122, 0.0829, 0.7211], ["Be", 0.9349, 0.3423, 0.7204], ["O", 0.0207, 0.5093, 0.7334], ["O", 0.9789, 0.7708, 0.9164], ["Ca", 0.2389, 0.7356, 0.7362], ["Be", 0.0022, 0.3498, 0.6511], ["O", 0.17, 0.6283, 0.7817], ["O", 0.0574, 0.0119, 0.8703], ["O", 0.0974, 0.944, 0.6821], ["O", 0.6265, 0.1462, 0.7677], ["O", 0.0455, 0.1903, 0.9166], ["Be", 0.4872, 0.857, 0.9529], ["O", 0.503, 0.9982, 0.6382], ["O", 0.1543, 0.9651, 0.7846], ["O", 0.1418, 0.8245, 0.9651], ["Be", 0.9084, 0.3838, 0.819], ["Be", 0.1367, 0.8186, 0.676], ["Be", 0.2119, 0.0359, 0.8801], ["O", 0.2624, 0.4418, 0.8654], ["Be", 0.1793, 0.7026, 0.9525], ["Be", 0.8433, 0.5626, 0.813], ["O", 0.0004, 0.9944, 0.6362]]}, "structure_after_r2scan": {"lattice_angstrom": [[9.228, 5.328, 0.0], [-9.228, 5.328, 0.0], [0.0, 0.0, 45.544]], "sites_fractional": [["Si", 0.9969, 0.4945, 0.5997], ["Si", 0.1636, 0.8297, 0.6017], ["Si", 0.9982, 0.9976, 0.6011], ["Si", 0.1627, 0.3336, 0.6027], ["Si", 0.3359, 0.6691, 0.6032], ["Si", 0.3278, 0.1587, 0.6019], ["Si", 0.4982, 0.4948, 0.6032], ["Si", 0.6677, 0.8325, 0.6011], ["Si", 0.5002, 0.0018, 0.6017], ["Si", 0.6645, 0.3315, 0.6012], ["Si", 0.8348, 0.6624, 0.6017], ["Si", 0.8352, 0.1678, 0.6014], ["C", 0.1669, 0.6645, 0.5889], ["C", 0.3311, 0.9959, 0.5876], ["C", 0.1658, 0.1671, 0.5887], ["C", 0.3337, 0.5001, 0.5898], ["C", 0.5007, 0.8342, 0.5883], ["C", 0.4953, 0.3281, 0.5884], ["C", 0.6662, 0.663, 0.589], ["C", 0.8329, 0.9994, 0.588], ["C", 0.6673, 0.1665, 0.588], ["C", 0.8314, 0.4971, 0.587], ["C", 0.9983, 0.8305, 0.5873], ["C", 1.0, 0.3317, 0.5865], ["Si", 0.1673, 0.6666, 0.5468], ["Si", 0.3329, 0.9992, 0.5464], ["Si", 0.1668, 0.1672, 0.5468], ["Si", 0.3334, 0.5, 0.5473], ["Si", 0.4999, 0.8336, 0.5467], ["Si", 0.4986, 0.332, 0.5467], ["Si", 0.6666, 0.6657, 0.5469], ["Si", 0.8333, 1.0, 0.5465], ["Si", 0.6669, 0.1667, 0.5465], ["Si", 0.8327, 0.4994, 0.5461], ["Si", 0.9995, 0.8325, 0.5463], ["Si", 0.0001, 0.3329, 0.5459], ["C", 0.1667, 0.5, 0.5327], ["C", 0.3333, 0.8333, 0.5327], ["C", 0.1667, 1.0, 0.5327], ["C", 0.3333, 0.3333, 0.5327], ["C", 0.5, 0.6667, 0.5327], ["C", 0.5, 0.1667, 0.5327], ["C", 0.6667, 0.5, 0.5327], ["C", 0.8333, 0.8333, 0.5327], ["C", 0.6667, 1.0, 0.5327], ["C", 0.8333, 0.3333, 0.5327], ["C", 0.0, 0.6667, 0.5327], ["C", 0.0, 0.1667, 0.5327], ["Si", 0.1667, 0.5, 0.4911], ["Si", 0.3333, 0.8333, 0.4911], ["Si", 0.1667, 1.0, 0.4911], ["Si", 0.3333, 0.3333, 0.4911], ["Si", 0.5, 0.6667, 0.4911], ["Si", 0.5, 0.1667, 0.4911], ["Si", 0.6667, 0.5, 0.4911], ["Si", 0.8333, 0.8333, 0.4911], ["Si", 0.6667, 1.0, 0.4911], ["Si", 0.8333, 0.3333, 0.4911], ["Si", 0.0, 0.6667, 0.4911], ["Si", 0.0, 0.1667, 0.4911], ["C", 0.1667, 0.6667, 0.4773], ["C", 0.3333, 0.0, 0.4773], ["C", 0.1667, 0.1667, 0.4773], ["C", 0.3333, 0.5, 0.4773], ["C", 0.5, 0.8333, 0.4773], ["C", 0.5, 0.3333, 0.4773], ["C", 0.6667, 0.6667, 0.4773], ["C", 0.8333, 0.0, 0.4773], ["C", 0.6667, 0.1667, 0.4773], ["C", 0.8333, 0.5, 0.4773], ["C", 0.0, 0.8333, 0.4773], ["C", 0.0, 0.3333, 0.4773], ["Si", 0.1667, 0.6667, 0.4358], ["Si", 0.3333, 0.0, 0.4358], ["Si", 0.1667, 0.1667, 0.4358], ["Si", 0.3333, 0.5, 0.4358], ["Si", 0.5, 0.8333, 0.4358], ["Si", 0.5, 0.3333, 0.4358], ["Si", 0.6667, 0.6667, 0.4358], ["Si", 0.8333, 0.0, 0.4358], ["Si", 0.6667, 0.1667, 0.4358], ["Si", 0.8333, 0.5, 0.4358], ["Si", 0.0, 0.8333, 0.4358], ["Si", 0.0, 0.3333, 0.4358], ["C", 1.0, 0.5, 0.4222], ["C", 0.1667, 0.8333, 0.4222], ["C", 0.0, 0.0, 0.4222], ["C", 0.1667, 0.3333, 0.4222], ["C", 0.3333, 0.6667, 0.4222], ["C", 0.3333, 0.1667, 0.4222], ["C", 0.5, 0.5, 0.4222], ["C", 0.6667, 0.8333, 0.4222], ["C", 0.5, 1.0, 0.4222], ["C", 0.6667, 0.3333, 0.4222], ["C", 0.8333, 0.6667, 0.4222], ["C", 0.8333, 0.1667, 0.4222], ["Si", 1.0, 0.5, 0.3806], ["Si", 0.1667, 0.8333, 0.3806], ["Si", 0.0, 0.0, 0.3806], ["Si", 0.1667, 0.3333, 0.3806], ["Si", 0.3333, 0.6667, 0.3806], ["Si", 0.3333, 0.1667, 0.3806], ["Si", 0.5, 0.5, 0.3806], ["Si", 0.6667, 0.8333, 0.3806], ["Si", 0.5, 1.0, 0.3806], ["Si", 0.6667, 0.3333, 0.3806], ["Si", 0.8333, 0.6667, 0.3806], ["Si", 0.8333, 0.1667, 0.3806], ["C", 0.1667, 0.6667, 0.3667], ["C", 0.3333, 0.0, 0.3667], ["C", 0.1667, 0.1667, 0.3667], ["C", 0.3333, 0.5, 0.3667], ["C", 0.5, 0.8333, 0.3667], ["C", 0.5, 0.3333, 0.3667], ["C", 0.6667, 0.6667, 0.3667], ["C", 0.8333, 0.0, 0.3667], ["C", 0.6667, 0.1667, 0.3667], ["C", 0.8333, 0.5, 0.3667], ["C", 0.0, 0.8333, 0.3667], ["C", 0.0, 0.3333, 0.3667], ["H", 0.1667, 0.6667, 0.3432], ["H", 0.3333, 0.0, 0.3432], ["H", 0.1667, 0.1667, 0.3432], ["H", 0.3333, 0.5, 0.3432], ["H", 0.5, 0.8333, 0.3432], ["H", 0.5, 0.3333, 0.3432], ["H", 0.6667, 0.6667, 0.3432], ["H", 0.8333, 0.0, 0.3432], ["H", 0.6667, 0.1667, 0.3432], ["H", 0.8333, 0.5, 0.3432], ["H", 0.0, 0.8333, 0.3432], ["H", 0.0, 0.3333, 0.3432], ["Si", 0.0035, 0.5037, 0.9995], ["Si", 0.1624, 0.8333, 0.0007], ["Si", 0.0005, 0.0001, 0.9994], ["Si", 0.1655, 0.3333, 0.9996], ["Si", 0.3332, 0.6747, 0.0012], ["Si", 0.3371, 0.167, 0.9999], ["Si", 0.5014, 0.5034, 0.999], ["Si", 0.6609, 0.8321, 0.9999], ["Si", 0.5031, 0.0039, 0.0014], ["Si", 0.6668, 0.3316, 0.0007], ["Si", 0.8335, 0.6709, 0.0005], ["Si", 0.8373, 0.1669, 0.9983], ["C", 0.1655, 0.6687, 0.0148], ["C", 0.3328, 0.9992, 0.0137], ["C", 0.169, 0.1678, 0.0132], ["C", 0.3332, 0.5033, 0.0122], ["C", 0.5006, 0.8368, 0.015], ["C", 0.5011, 0.3364, 0.0136], ["C", 0.6659, 0.6683, 0.0136], ["C", 0.8317, 0.9987, 0.0127], ["C", 0.6711, 0.168, 0.014], ["C", 0.8342, 0.5017, 0.0127], ["C", 0.9994, 0.8357, 0.0144], ["C", 0.0001, 0.3349, 0.0132], ["Si", 0.1662, 0.6668, 0.0557], ["Si", 0.3328, 0.9995, 0.0553], ["Si", 0.1672, 0.1667, 0.0549], ["Si", 0.3331, 0.5003, 0.0547], ["Si", 0.5003, 0.8341, 0.0558], ["Si", 0.5, 0.3343, 0.0551], ["Si", 0.6665, 0.6669, 0.0551], ["Si", 0.8326, 0.9995, 0.0547], ["Si", 0.6681, 0.1667, 0.0553], ["Si", 0.8335, 0.5001, 0.0549], ["Si", 0.9999, 0.834, 0.0555], ["Si", 0.9996, 0.3335, 0.0549], ["C", 0.1667, 0.5, 0.069], ["C", 0.3333, 0.8333, 0.069], ["C", 0.1667, 1.0, 0.069], ["C", 0.3333, 0.3333, 0.069], ["C", 0.5, 0.6667, 0.069], ["C", 0.5, 0.1667, 0.069], ["C", 0.6667, 0.5, 0.069], ["C", 0.8333, 0.8333, 0.069], ["C", 0.6667, 1.0, 0.069], ["C", 0.8333, 0.3333, 0.069], ["C", 0.0, 0.6667, 0.069], ["C", 0.0, 0.1667, 0.069], ["Si", 0.1667, 0.5, 0.1106], ["Si", 0.3333, 0.8333, 0.1106], ["Si", 0.1667, 1.0, 0.1106], ["Si", 0.3333, 0.3333, 0.1106], ["Si", 0.5, 0.6667, 0.1106], ["Si", 0.5, 0.1667, 0.1106], ["Si", 0.6667, 0.5, 0.1106], ["Si", 0.8333, 0.8333, 0.1106], ["Si", 0.6667, 1.0, 0.1106], ["Si", 0.8333, 0.3333, 0.1106], ["Si", 0.0, 0.6667, 0.1106], ["Si", 0.0, 0.1667, 0.1106], ["C", 0.1667, 0.6667, 0.1244], ["C", 0.3333, 0.0, 0.1244], ["C", 0.1667, 0.1667, 0.1244], ["C", 0.3333, 0.5, 0.1244], ["C", 0.5, 0.8333, 0.1244], ["C", 0.5, 0.3333, 0.1244], ["C", 0.6667, 0.6667, 0.1244], ["C", 0.8333, 0.0, 0.1244], ["C", 0.6667, 0.1667, 0.1244], ["C", 0.8333, 0.5, 0.1244], ["C", 0.0, 0.8333, 0.1244], ["C", 0.0, 0.3333, 0.1244], ["Si", 0.1667, 0.6667, 0.1659], ["Si", 0.3333, 0.0, 0.1659], ["Si", 0.1667, 0.1667, 0.1659], ["Si", 0.3333, 0.5, 0.1659], ["Si", 0.5, 0.8333, 0.1659], ["Si", 0.5, 0.3333, 0.1659], ["Si", 0.6667, 0.6667, 0.1659], ["Si", 0.8333, 0.0, 0.1659], ["Si", 0.6667, 0.1667, 0.1659], ["Si", 0.8333, 0.5, 0.1659], ["Si", 0.0, 0.8333, 0.1659], ["Si", 0.0, 0.3333, 0.1659], ["C", 1.0, 0.5, 0.1796], ["C", 0.1667, 0.8333, 0.1796], ["C", 0.0, 0.0, 0.1796], ["C", 0.1667, 0.3333, 0.1796], ["C", 0.3333, 0.6667, 0.1796], ["C", 0.3333, 0.1667, 0.1796], ["C", 0.5, 0.5, 0.1796], ["C", 0.6667, 0.8333, 0.1796], ["C", 0.5, 1.0, 0.1796], ["C", 0.6667, 0.3333, 0.1796], ["C", 0.8333, 0.6667, 0.1796], ["C", 0.8333, 0.1667, 0.1796], ["Si", 1.0, 0.5, 0.2211], ["Si", 0.1667, 0.8333, 0.2211], ["Si", 0.0, 0.0, 0.2211], ["Si", 0.1667, 0.3333, 0.2211], ["Si", 0.3333, 0.6667, 0.2211], ["Si", 0.3333, 0.1667, 0.2211], ["Si", 0.5, 0.5, 0.2211], ["Si", 0.6667, 0.8333, 0.2211], ["Si", 0.5, 1.0, 0.2211], ["Si", 0.6667, 0.3333, 0.2211], ["Si", 0.8333, 0.6667, 0.2211], ["Si", 0.8333, 0.1667, 0.2211], ["C", 0.1667, 0.6667, 0.235], ["C", 0.3333, 0.0, 0.235], ["C", 0.1667, 0.1667, 0.235], ["C", 0.3333, 0.5, 0.235], ["C", 0.5, 0.8333, 0.235], ["C", 0.5, 0.3333, 0.235], ["C", 0.6667, 0.6667, 0.235], ["C", 0.8333, 0.0, 0.235], ["C", 0.6667, 0.1667, 0.235], ["C", 0.8333, 0.5, 0.235], ["C", 0.0, 0.8333, 0.235], ["C", 0.0, 0.3333, 0.235], ["H", 0.1667, 0.6667, 0.2585], ["H", 0.3333, 0.0, 0.2585], ["H", 0.1667, 0.1667, 0.2585], ["H", 0.3333, 0.5, 0.2585], ["H", 0.5, 0.8333, 0.2585], ["H", 0.5, 0.3333, 0.2585], ["H", 0.6667, 0.6667, 0.2585], ["H", 0.8333, 0.0, 0.2585], ["H", 0.6667, 0.1667, 0.2585], ["H", 0.8333, 0.5, 0.2585], ["H", 0.0, 0.8333, 0.2585], ["H", 0.0, 0.3333, 0.2585], ["Be", 0.3676, 0.3384, 0.8709], ["Be", 0.5043, 0.7528, 0.9007], ["O", 0.1809, 0.1339, 0.8237], ["O", 0.3628, 0.1673, 0.9642], ["Be", 0.577, 0.5666, 0.889], ["O", 0.8402, 0.6842, 0.9646], ["Be", 0.0912, 0.7175, 0.9014], ["O", 0.2413, 0.2143, 0.7109], ["O", 0.8361, 0.4197, 0.8417], ["Be", 0.9486, 0.82, 0.7284], ["O", 0.0254, 0.5259, 0.9633], ["Be", 0.1841, 0.0926, 0.7913], ["O", 0.7139, 0.8411, 0.765], ["O", 0.3837, 0.7039, 0.8776], ["O", 0.4801, 0.93, 0.7274], ["O", 0.656, 0.3369, 0.6372], ["Be", 0.6246, 0.2098, 0.7421], ["O", 0.4015, 0.0923, 0.8174], ["O", 0.8868, 0.4311, 0.7897], ["Be", 0.7334, 0.8166, 0.7335], ["O", 0.0395, 0.6312, 0.8706], ["Be", 0.124, 0.3248, 0.8492], ["O", 0.881, 0.9638, 0.8265], ["O", 0.5005, 0.4804, 0.6395], ["Ca", 0.8052, 0.079, 0.7759], ["Be", 0.1603, 0.0374, 0.7076], ["Be", 0.292, 0.7235, 0.8017], ["Be", 0.1917, 0.5067, 0.8072], ["O", 0.0074, 0.9902, 0.7273], ["Be", 0.345, 0.1853, 0.8297], ["O", 0.5125, 0.0107, 0.9648], ["O", 0.9839, 0.4821, 0.6357], ["Be", 0.0008, 0.1431, 0.9505], ["Be", 0.3163, 0.9443, 0.8035], ["O", 0.0743, 0.3857, 0.8245], ["Be", 0.3752, 0.9738, 0.707], ["O", 0.2816, 0.8287, 0.6886], ["Be", 0.1389, 0.9797, 0.6488], ["O", 0.3092, 0.1695, 0.8874], ["Ca", 0.7365, 0.7349, 0.8043], ["O", 0.2686, 0.0061, 0.7307], ["Be", 0.3338, 0.1829, 0.7398], ["O", 0.3752, 0.8645, 0.7818], ["O", 0.8068, 0.1745, 0.82], ["O", 0.5378, 0.188, 0.9177], ["O", 0.4959, 0.4072, 0.8982], ["Ca", 0.3033, 0.4083, 0.676], ["Be", 0.4146, 0.0781, 0.6541], ["O", 0.6025, 0.4136, 0.6875], ["O", 0.8595, 0.1641, 0.9621], ["Be", 0.5907, 0.4744, 0.8363], ["Be", 0.0785, 0.7947, 0.8074], ["Be", 0.1761, 0.7584, 0.8562], ["O", 0.7925, 0.7277, 0.7178], ["Be", 0.5058, 0.1692, 0.9516], ["Be", 0.5786, 0.8938, 0.7084], ["O", 0.1517, 0.3157, 0.9636], ["Ca", 0.7077, 0.2026, 0.6705], ["Be", 0.8728, 0.099, 0.8361], ["Be", 0.1269, 0.1878, 0.7376], ["O", 0.5022, 0.7816, 0.6846], ["Be", 0.5146, 0.2692, 0.7029], ["O", 0.3611, 0.691, 0.6395], ["Be", 0.9422, 0.5868, 0.6513], ["O", 0.5875, 0.6789, 0.9121], ["O", 0.333, 0.6218, 0.8218], ["O", 0.5068, 0.5164, 0.9624], ["O", 0.6455, 0.6071, 0.8583], ["Be", 0.3319, 0.7929, 0.9002], ["Ca", 0.0751, 0.418, 0.9242], ["O", 0.3088, 0.124, 0.6386], ["O", 0.6566, 0.3093, 0.965], ["Ca", 0.8334, 0.8261, 0.6686], ["O", 0.4906, 0.8704, 0.9176], ["O", 0.8754, 0.3822, 0.9012], ["Be", 0.9881, 0.7885, 0.9481], ["O", 0.21, 0.7933, 0.8235], ["O", 0.4603, 0.1194, 0.6865], ["O", 0.8526, 0.1885, 0.6369], ["O", 0.6743, 0.4886, 0.8084], ["O", 0.4497, 0.3339, 0.8427], ["O", 0.5063, 0.2567, 0.7371], ["O", 0.3322, 0.711, 0.9657], ["Be", 0.9135, 0.4647, 0.8712], ["Ca", 0.633, 0.2477, 0.8098], ["Be", 0.0633, 0.5086, 0.6941], ["O", 0.6653, 0.8307, 0.6372], ["O", 0.1522, 0.835, 0.6376], ["Be", 0.0342, 0.1088, 0.8881], ["O", 0.1437, 0.3412, 0.6385], ["O", 0.6185, 0.8111, 0.9638], ["O", 0.0013, 0.1733, 0.8599], ["O", 0.0347, 0.7575, 0.7426], ["O", 0.9278, 0.7027, 0.8176], ["O", 0.2399, 0.8734, 0.8826], ["O", 0.7503, 0.266, 0.7205], ["Be", 0.038, 0.0466, 0.8418], ["Be", 0.4929, 0.9673, 0.7606], ["Be", 0.3291, 0.7151, 0.6781], ["O", 0.2316, 0.5668, 0.6938], ["O", 0.2226, 0.1885, 0.7644], ["Be", 0.1546, 0.9028, 0.7533], ["O", 0.9765, 0.2016, 0.7354], ["Ca", 0.7085, 0.1315, 0.9225], ["O", 0.845, 0.6487, 0.6382], ["Ca", 0.8887, 0.7433, 0.8673], ["Be", 0.0117, 0.4934, 0.7675], ["O", 0.9658, 0.3432, 0.6845], ["Ca", 0.8131, 0.5214, 0.7194], ["Be", 0.5853, 0.6678, 0.9467], ["O", 0.7461, 0.948, 0.7116], ["O", 0.0047, 0.6245, 0.6825], ["O", 0.0041, 0.0042, 0.9635], ["Ca", 0.7975, 0.491, 0.9343], ["Be", 0.5972, 0.4245, 0.6543], ["Ca", 0.3136, 0.3005, 0.9349], ["O", 0.192, 0.6776, 0.9191], ["Be", 0.5204, 0.7817, 0.6518], ["Be", 0.471, 0.2471, 0.8977], ["Be", 0.3365, 0.5838, 0.8545], ["Be", 0.9034, 0.0516, 0.7209], ["Be", 0.9207, 0.3115, 0.7197], ["O", 0.0083, 0.4784, 0.733], ["O", 0.9677, 0.7337, 0.9158], ["Ca", 0.2358, 0.6991, 0.7349], ["Be", 0.9935, 0.3312, 0.6505], ["O", 0.1705, 0.5845, 0.7806], ["O", 0.0542, 0.9813, 0.8738], ["O", 0.1023, 0.9284, 0.6817], ["O", 0.6163, 0.1164, 0.7689], ["O", 0.0385, 0.1764, 0.917], ["Be", 0.4827, 0.8529, 0.9521], ["O", 0.5006, 0.018, 0.6377], ["O", 0.1594, 0.933, 0.7869], ["O", 0.1373, 0.8118, 0.9644], ["Be", 0.9103, 0.3514, 0.8197], ["Be", 0.134, 0.7963, 0.6756], ["Be", 0.2093, 0.0052, 0.8823], ["O", 0.2703, 0.4164, 0.8661], ["Be", 0.1759, 0.6877, 0.9529], ["Be", 0.8394, 0.5257, 0.8138], ["O", 0.0053, 0.9895, 0.6366]]}, "definitions": "The barrier for holes is the channel's valence edge less the insulator's, and that for electrons is the insulator's conduction edge less the channel's. By our own rule, the glass's valence edge passes over one filled level for every 20 anions, which in oxides usually puts it 0.2 to 0.7 eV under the highest, and with nitrogen can put it further. Its conduction edge passes over up to as many empty levels that are spread over fewer than ten atoms.", "run_times": ["r²SCAN and HSE06 on the channel's crystal (8 atoms): 8 s on 16 vCPUs (Intel Xeon).", "melt, quench and vibrations of the glass with PET-MAD, 6 runs (140 atoms): 3,259 to 3,613 s each on 4 vCPUs (AMD EPYC).", "r²SCAN relaxation of the glass in the DFT code, 6 runs (140 atoms): 120 to 426 s each on 16 vCPUs (AMD EPYC, Intel Xeon).", "levels of the glass in the DFT code, once with HSE06 and twice with dielectric-dependent PBE0, 6 runs (140 atoms): 151 to 317 s each on 16 vCPUs (AMD EPYC, Intel Xeon).", "melt and quench of the insulator on the channel with PET-MAD, 10 runs (310 atoms): 1,096 to 2,112 s each on 16 vCPUs (AMD EPYC, Intel Xeon).", "r²SCAN relaxation of the stack in the DFT code, 10 runs (406 atoms): 136 to 424 s each on 16 vCPUs (AMD EPYC, Intel Xeon)."]}